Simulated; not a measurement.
{"formula": "BaLa2Sc2O7", "space_group": "P4_2/mnm", "property": "refractive index and optical absorption", "method": {"name": "r²SCAN by independent particles, moved to HSE06's gap, without excitons, local fields, phonons or spin–orbit coupling", "program": "dft", "known_error": "In our tests on 54 crystals with direct gaps over 1.2 eV, it missed the refractive index measured below the gap by 3% on average, while Abbe numbers were about a quarter too high, and absorption near the edge was often only half the measured."}, "notes": ["r²SCAN misplaces the f levels of La, so the transitions from or to them are unreliable.", "The remaining notes are on the crystal's structure and ground state.", "The gap in r²SCAN is typically 20 to 30% too narrow, by our tests."], "structure": {"cell": {"a": 5.824, "c": 20.663}, "sites": [["Ba", "4f", 0.2418, 0.2418, 0], ["La", "8j", 0.23, 0.23, 0.1836], ["Sc", "8j", 0.2443, 0.2443, 0.4007], ["O", "4e", 0, 0, 0.0942], ["O", "4e", 0, 0, 0.376], ["O", "4g", 0.2813, 0.7187, 0], ["O", "8h", 0, 0.5, 0.11], ["O", "8j", 0.305, 0.305, 0.2921]], "relaxed_in": "r²SCAN", "starting_structure": "a calculated one from the Materials Project"}, "values": {"refractive_index_at_long_wavelengths": 2.02, "electronic_permittivity": 4.09, "refractive_index_at_589_nm": 2.06, "refractive_index_at_589_nm_by_polarisation": {"across c": 2.06, "along c": 2.07}, "birefringence_at_long_wavelengths": 0.007, "birefringence_at_589_nm": 0.006, "abbe_number": 39, "onset_of_direct_absorption_at_1_per_μm_eV": 5.5, "onset_above_band_gap_eV": 0.17, "onset_of_direct_absorption_at_10_per_μm_eV": 6.21, "direct_absorption_at_589_nm_per_μm": 0, "efficiency_of_an_ideal_solar_cell_0.5_μm_thick_by_direct_absorption_percent": 0.0}, "ground_state": {"method": "r²SCAN", "program": "dft", "energy_above_hull_meV_per_atom": 0, "magnetic_order": "none"}, "notes_on_the_results": {"notes": ["Every transition is moved up by 1.11 eV, which makes the least direct gap 5.37 eV, as in HSE06. The band gap in HSE06 is 5.33 eV, and without phonons nothing is absorbed between the two.", "The transition across r²SCAN's least direct gap, at Γ, is weak: its Kane energy 2|p|²/m is 0.44 eV, as a mean over polarisations (0.67 across c and 0.00 along c). That is summed over the 2 transitions within about 0.03 eV of the lowest. The first transition at that point whose mean Kane energy is 1 eV or more lies 0.27 eV higher.", "Some polarisation reaches 1 per μm at 5.45 eV, and at 5.87 eV all of them do, a spread of 0.42 eV. By axis, it is first reached at 5.45 eV across c and 5.87 eV along c.", "Up to 12 eV, the mean ε₂, smoothed, has peaks of 5.8 at 7.1 eV, 6.7 at 9.2 eV and 6.6 at 10.4 eV.", "The onsets share the error of HSE06's gap. In our tests on crystals other than halides to which it gave 4 to 6 eV, HSE06 missed 14 measured band gaps by 0.4 eV on average, nearly always too narrow, and 28 edges of absorption by as much, either way."]}, "run_times": {"this_property": ["HSE06 single point with band energies (48 atoms, 16 k-points, bands at 2 k-points): 5.1 min on 32 vCPUs (Intel Xeon).", "r²SCAN single point with independent-particle optics, 2 runs (48 atoms, 32 k-points): 61 s (1 k-point for the optics, 240 empty bands) and 26 min (303 empty bands) on 16 vCPUs (AMD EPYC).", "Together these used 10 vCPU-hours."]}}